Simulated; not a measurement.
{"series": "Ru(C2H5)Cp(CO)2* + O* → Ru(C2H5)Cp(CO)* + CO2* (Cp is cyclopentadienyl, C5H5) on Ru(0001)", "what_changes": "the layer that covers the face", "about": "These values are gathered from the members' own records, and the series may have further members that aren't given here. A pair of members is compared in the methods that have both. The methods disagree on it if two put it in opposite orders, each by more than any stated margin, and it's otherwise too close to tell if one is within that margin. Signs are counted likewise. A percentage is null where the mean size is within the margin. Agreement between methods doesn't show that they're right.", "quantities": [{"quantity": "the top above the reactants, in eV", "methods_and_checks": ["Plane-wave PAW DFT. rev-vdW-DF2 made the structures and vibrations, from starts that learned potentials proposed, and r²SCAN+rVV10, optB88-vdW and RPBE are single points on those structures. optB88-vdW is close kin to rev-vdW-DF2, so their agreement shows little. RPBE has no dispersion, so it binds large fragments too weakly, to the slab and to each other. A star marks what is adsorbed. Energies are electronic, with no zero-point energy unless they say so. PET-MAD ran with D3 dispersion. A covered cell keeps its whole layer, and no barrier to getting through that is counted. Against 15 barriers of small molecules on Ru, Rh, Ir and NiAl, derived from measurements (three are those of functionals that match molecular beams, one of them RPBE), the mean absolute error was 0.41 eV (46% of the mean size) in rev-vdW-DF2, 0.50 (55%) in r²SCAN+rVV10, 0.35 (39%) in optB88-vdW and 0.16 (18%) in RPBE. On average rev-vdW-DF2 put the 7 from the gas 0.56 eV (77%) too low, the 5 splittings on the surface 0.29 eV (31%) too low and the 3 recombinations 0.28 eV (22%) too high. In rev-vdW-DF2, 29 differences between them of over 0.2 eV (0.87 on average) were 58% off, and 86% had the right sign. So rev-vdW-DF2 missed our pass mark (0.2 eV and 25%, with differences under 50% off and 85% right in sign). RPBE met it. Trends between faces are barely tested. No measured case had a halogen, a precursor or a large ligand, or was on Mo or a silicide. That check is of clean faces. Among spectators only two values were checked, water's binding among O on Ru and CO's barrier to burning among O on Rh (with 0.44 of a layer, against the measured 0.5), and the mean absolute error was 0.18 eV (20% of the mean size) in rev-vdW-DF2, 0.33 (37%) in r²SCAN+rVV10, 0.18 (21%) in optB88-vdW and 0.27 (30%) in RPBE. These are too few for a pass."], "members": [{"member": "none", "rev-vdW-DF2": 1.56, "r²SCAN+rVV10": 1.67, "optB88-vdW": 1.53, "RPBE": 1.62}, {"member": "O*, 12 in the cell, or 7.5 a nm²", "note": "Its own record lists doubts.", "rev-vdW-DF2": 1.99, "r²SCAN+rVV10": 1.95, "optB88-vdW": 1.91, "RPBE": 2.28}], "agreement": {"margin": 0.05, "all methods but RPBE": {"on_each_member's_sign": {"agree": 2, "disagree": 0}, "on_each_pair's_order": {"agree": 1, "disagree": 0}}, "all methods": {"on_each_member's_sign": {"agree": 2, "disagree": 0}, "on_each_pair's_order": {"agree": 1, "disagree": 0}}, "r²SCAN+rVV10 against rev-vdW-DF2": {"on_each_member's_sign": {"agree": 2, "disagree": 0}, "on_each_pair's_order": {"agree": 1, "disagree": 0}, "mean_difference": 0.035, "mean_absolute_difference_as_percent_of_the_mean_size": 4.2, "mean_absolute_difference_in_changes_between_members_as_percent_of_their_mean_size": 34.9}, "optB88-vdW against rev-vdW-DF2": {"on_each_member's_sign": {"agree": 2, "disagree": 0}, "on_each_pair's_order": {"agree": 1, "disagree": 0}, "mean_difference": -0.055, "mean_absolute_difference_as_percent_of_the_mean_size": 3.1, "mean_absolute_difference_in_changes_between_members_as_percent_of_their_mean_size": 11.6}, "RPBE against rev-vdW-DF2": {"on_each_member's_sign": {"agree": 2, "disagree": 0}, "on_each_pair's_order": {"agree": 1, "disagree": 0}, "mean_difference": 0.175, "mean_absolute_difference_as_percent_of_the_mean_size": 9.9, "mean_absolute_difference_in_changes_between_members_as_percent_of_their_mean_size": 53.5}}}]}